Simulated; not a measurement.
{"series": "F on S in 2H-MoS₂", "what_changes": "the dopant's concentration, and with it the shape of its ordered array", "about": "These values are gathered from the members' own records, and the series may have further members that aren't given here. A pair of members is compared in the methods that have both. The methods disagree on it if two put it in opposite orders, each by more than any stated margin, and it's otherwise too close to tell if one is within that margin. Signs are counted likewise. A percentage is null where the mean size is within the margin. Agreement between methods doesn't show that they're right.", "quantities": [{"quantity": "free electrons for each dopant, with holes negative", "methods_and_checks": ["Plane-wave PAW calculations in VASP 6.6.1 (our patched build) of ordered supercells with the undoped lattice, on r²SCAN's structures (with rVV10 in a layered host), with no spin–orbit coupling. Our own script unfolds their bands onto the host's."], "members": [{"member": "1% of the S sites (3.7×10²⁰ cm⁻³)", "note": "It lowers its site's symmetry to the point group m. Another site or form lies close, and the other methods might prefer it. In r²SCAN, TASK and LAK it has a moment. In TASK a band edge isn't well defined. In r²SCAN and LAK other states lie between the host's edges, so the cell's own gap is narrower. In TASK the undoped host has a valley further into the gap than the edge that is followed.", "r²SCAN": 0.0, "TASK": 0.0, "LAK": 0.0}, {"member": "2.08% of the S sites (7.7×10²⁰ cm⁻³)", "note": "It lowers its site's symmetry to the point group m. Another site or form lies close, and the other methods might prefer it. In r²SCAN, TASK and LAK it has a moment. In r²SCAN, TASK and LAK other states lie between the host's edges, so the cell's own gap is narrower. In TASK the undoped host has a valley further into the gap than the edge that is followed.", "r²SCAN": 0.0, "TASK": 0.0, "LAK": 0.0}, {"member": "6.25% of the S sites (2.3×10²¹ cm⁻³)", "note": "It lowers its site's symmetry to the point group m. Another site or form lies close, and the other methods might prefer it. In HSE06, r²SCAN, TASK and LAK it has a moment. In HSE06, r²SCAN, TASK and LAK other states lie between the host's edges, so the cell's own gap is narrower. In TASK the undoped host has a valley further into the gap than the edge that is followed.", "HSE06": 0.0, "r²SCAN": 0.0, "TASK": 0.0, "LAK": 0.0}], "agreement": {"margin": 0.15, "all methods": {"on_each_member's_sign": {"agree": 0, "disagree": 0, "too_close_to_tell": 3}, "on_each_pair's_order": {"agree": 0, "disagree": 0, "too_close_to_tell": 3}}, "TASK against r²SCAN": {"on_each_member's_sign": {"agree": 0, "disagree": 0, "too_close_to_tell": 3}, "on_each_pair's_order": {"agree": 0, "disagree": 0, "too_close_to_tell": 3}, "mean_difference": 0.0, "mean_absolute_difference_as_percent_of_the_mean_size": null, "mean_absolute_difference_in_changes_between_members_as_percent_of_their_mean_size": null}, "LAK against r²SCAN": {"on_each_member's_sign": {"agree": 0, "disagree": 0, "too_close_to_tell": 3}, "on_each_pair's_order": {"agree": 0, "disagree": 0, "too_close_to_tell": 3}, "mean_difference": 0.0, "mean_absolute_difference_as_percent_of_the_mean_size": null, "mean_absolute_difference_in_changes_between_members_as_percent_of_their_mean_size": null}}}, {"quantity": "the gap between the cell's own filled and empty bands, at the undoped lattice, in eV", "methods_and_checks": ["Plane-wave PAW calculations in VASP 6.6.1 (our patched build) of ordered supercells with the undoped lattice, on r²SCAN's structures (with rVV10 in a layered host), with no spin–orbit coupling. Our own script unfolds their bands onto the host's. It's over the k-points that were run, and counts the dopant's own bands. It's negative where they overlap, and isn't given where the carriers are clearly free or a band is partly filled."], "members": [{"member": "1% of the S sites (3.7×10²⁰ cm⁻³)", "note": "It lowers its site's symmetry to the point group m. Another site or form lies close, and the other methods might prefer it. In r²SCAN, TASK and LAK it has a moment. In TASK a band edge isn't well defined. In r²SCAN and LAK other states lie between the host's edges, so the cell's own gap is narrower. In TASK the undoped host has a valley further into the gap than the edge that is followed.", "r²SCAN": 0.72, "TASK": 0.73, "LAK": 0.851}, {"member": "2.08% of the S sites (7.7×10²⁰ cm⁻³)", "note": "It lowers its site's symmetry to the point group m. Another site or form lies close, and the other methods might prefer it. In r²SCAN, TASK and LAK it has a moment. In r²SCAN, TASK and LAK other states lie between the host's edges, so the cell's own gap is narrower. In TASK the undoped host has a valley further into the gap than the edge that is followed.", "r²SCAN": 0.628, "TASK": 0.635, "LAK": 0.742}, {"member": "6.25% of the S sites (2.3×10²¹ cm⁻³)", "note": "It lowers its site's symmetry to the point group m. Another site or form lies close, and the other methods might prefer it. In HSE06, r²SCAN, TASK and LAK it has a moment. In HSE06, r²SCAN, TASK and LAK other states lie between the host's edges, so the cell's own gap is narrower. In TASK the undoped host has a valley further into the gap than the edge that is followed.", "HSE06": 1.124, "r²SCAN": 0.459, "TASK": 0.477, "LAK": 0.576}], "agreement": {"margin": 0.01, "all methods": {"on_each_member's_sign": {"agree": 3, "disagree": 0}, "on_each_pair's_order": {"agree": 3, "disagree": 0}}, "TASK against r²SCAN": {"on_each_member's_sign": {"agree": 3, "disagree": 0}, "on_each_pair's_order": {"agree": 3, "disagree": 0}, "mean_difference": 0.0117, "mean_absolute_difference_as_percent_of_the_mean_size": 1.9, "mean_absolute_difference_in_changes_between_members_as_percent_of_their_mean_size": 4.2}, "LAK against r²SCAN": {"on_each_member's_sign": {"agree": 3, "disagree": 0}, "on_each_pair's_order": {"agree": 3, "disagree": 0}, "mean_difference": 0.121, "mean_absolute_difference_as_percent_of_the_mean_size": 20.0, "mean_absolute_difference_in_changes_between_members_as_percent_of_their_mean_size": 6.5}}}, {"quantity": "the change in the gap between the host's band edges, at the undoped lattice, in eV", "methods_and_checks": ["Plane-wave PAW calculations in VASP 6.6.1 (our patched build) of ordered supercells with the undoped lattice, on r²SCAN's structures (with rVV10 in a layered host), with no spin–orbit coupling. Our own script unfolds their bands onto the host's. None of these functionals has the carriers' dynamical screening, which narrows a real doped crystal's gap, and only the hybrid has part of their exchange. The gap's narrowing by carriers missed our check: for Si in β-Ga₂O₃ and Zn in GaAs, HSE06 gave only about 12% of that inferred from measurements, and the meta-GGAs about 5%. It missed our check on the differences between one host's dopants. The array's shape matters. For 147 dopants in two shapes of cell, scaled to one concentration, r²SCAN's change of gap differed by a median of 0.012 eV (28% of it), and for one in ten by over 0.04 eV, or more than its own size. The edges are the host's own, at Γ and at 0.53 of the way from Γ to K, and each is the mean of any states that the dopant splits, at one k-point of the cell. Its own states, a split-off one or another valley may lie further into the gap."], "members": [{"member": "1% of the S sites (3.7×10²⁰ cm⁻³)", "note": "It lowers its site's symmetry to the point group m. Another site or form lies close, and the other methods might prefer it. In r²SCAN, TASK and LAK it has a moment. In TASK a band edge isn't well defined. In r²SCAN and LAK other states lie between the host's edges, so the cell's own gap is narrower. In TASK the undoped host has a valley further into the gap than the edge that is followed.", "r²SCAN": -0.004, "LAK": -0.004}, {"member": "2.08% of the S sites (7.7×10²⁰ cm⁻³)", "note": "It lowers its site's symmetry to the point group m. Another site or form lies close, and the other methods might prefer it. In r²SCAN, TASK and LAK it has a moment. In r²SCAN, TASK and LAK other states lie between the host's edges, so the cell's own gap is narrower. In TASK the undoped host has a valley further into the gap than the edge that is followed.", "r²SCAN": 0.009, "TASK": 0.02, "LAK": 0.017}, {"member": "6.25% of the S sites (2.3×10²¹ cm⁻³)", "note": "It lowers its site's symmetry to the point group m. Another site or form lies close, and the other methods might prefer it. In HSE06, r²SCAN, TASK and LAK it has a moment. In HSE06, r²SCAN, TASK and LAK other states lie between the host's edges, so the cell's own gap is narrower. In TASK the undoped host has a valley further into the gap than the edge that is followed.", "HSE06": 0.066, "r²SCAN": 0.045, "TASK": 0.037, "LAK": 0.048}], "agreement": {"margin": 0.01, "all methods": {"on_each_member's_sign": {"agree": 1, "disagree": 0, "too_close_to_tell": 2}, "on_each_pair's_order": {"agree": 3, "disagree": 0}}, "LAK against r²SCAN": {"on_each_member's_sign": {"agree": 1, "disagree": 0, "too_close_to_tell": 2}, "on_each_pair's_order": {"agree": 3, "disagree": 0}, "mean_difference": 0.00367, "mean_absolute_difference_as_percent_of_the_mean_size": 19.0, "mean_absolute_difference_in_changes_between_members_as_percent_of_their_mean_size": 16.3}, "TASK against r²SCAN": {"on_each_member's_sign": {"agree": 1, "disagree": 0, "too_close_to_tell": 1}, "on_each_pair's_order": {"agree": 1, "disagree": 0}, "mean_difference": 0.0015, "mean_absolute_difference_as_percent_of_the_mean_size": 35.2, "mean_absolute_difference_in_changes_between_members_as_percent_of_their_mean_size": 52.8}}}, {"quantity": "the change in the gap once the lattice is free, in eV", "methods_and_checks": ["Plane-wave PAW calculations in VASP 6.6.1 (our patched build) of ordered supercells with the undoped lattice, on r²SCAN's structures (with rVV10 in a layered host), with no spin–orbit coupling. Our own script unfolds their bands onto the host's. None of these functionals has the carriers' dynamical screening, which narrows a real doped crystal's gap, and only the hybrid has part of their exchange. The gap's narrowing by carriers missed our check: for Si in β-Ga₂O₃ and Zn in GaAs, HSE06 gave only about 12% of that inferred from measurements, and the meta-GGAs about 5%. It missed our check on the differences between one host's dopants. The array's shape matters. For 147 dopants in two shapes of cell, scaled to one concentration, r²SCAN's change of gap differed by a median of 0.012 eV (28% of it), and for one in ten by over 0.04 eV, or more than its own size. The edges are the host's own, at Γ and at 0.53 of the way from Γ to K, and each is the mean of any states that the dopant splits, at one k-point of the cell. Its own states, a split-off one or another valley may lie further into the gap. To that is added the undoped host's change of gap, in r²SCAN+rVV10, under the strain that would free the doped cell."], "members": [{"member": "1% of the S sites (3.7×10²⁰ cm⁻³)", "note": "It lowers its site's symmetry to the point group m. Another site or form lies close, and the other methods might prefer it. In r²SCAN, TASK and LAK it has a moment. In TASK a band edge isn't well defined. In r²SCAN and LAK other states lie between the host's edges, so the cell's own gap is narrower. In TASK the undoped host has a valley further into the gap than the edge that is followed.", "r²SCAN": -0.006, "LAK": -0.005}, {"member": "2.08% of the S sites (7.7×10²⁰ cm⁻³)", "note": "It lowers its site's symmetry to the point group m. Another site or form lies close, and the other methods might prefer it. In r²SCAN, TASK and LAK it has a moment. In r²SCAN, TASK and LAK other states lie between the host's edges, so the cell's own gap is narrower. In TASK the undoped host has a valley further into the gap than the edge that is followed.", "r²SCAN": 0.006, "TASK": 0.017, "LAK": 0.014}, {"member": "6.25% of the S sites (2.3×10²¹ cm⁻³)", "note": "It lowers its site's symmetry to the point group m. Another site or form lies close, and the other methods might prefer it. In HSE06, r²SCAN, TASK and LAK it has a moment. In HSE06, r²SCAN, TASK and LAK other states lie between the host's edges, so the cell's own gap is narrower. In TASK the undoped host has a valley further into the gap than the edge that is followed.", "HSE06": 0.05, "r²SCAN": 0.029, "TASK": 0.022, "LAK": 0.032}], "agreement": {"margin": 0.01, "all methods": {"on_each_member's_sign": {"agree": 1, "disagree": 0, "too_close_to_tell": 2}, "on_each_pair's_order": {"agree": 2, "disagree": 0, "too_close_to_tell": 1}}, "LAK against r²SCAN": {"on_each_member's_sign": {"agree": 1, "disagree": 0, "too_close_to_tell": 2}, "on_each_pair's_order": {"agree": 3, "disagree": 0}, "mean_difference": 0.004, "mean_absolute_difference_as_percent_of_the_mean_size": 29.3, "mean_absolute_difference_in_changes_between_members_as_percent_of_their_mean_size": 20.0}, "TASK against r²SCAN": {"on_each_member's_sign": {"agree": 1, "disagree": 0, "too_close_to_tell": 1}, "on_each_pair's_order": {"agree": 0, "disagree": 0, "too_close_to_tell": 1}, "mean_difference": 0.002, "mean_absolute_difference_as_percent_of_the_mean_size": 51.4, "mean_absolute_difference_in_changes_between_members_as_percent_of_their_mean_size": 78.3}}}, {"quantity": "the lattice's mean linear strain over the dopants' density, in Å³", "methods_and_checks": ["r²SCAN+rVV10 in VASP 6.6.1 (our patched build): the stress of an ordered supercell, relaxed at the undoped lattice, over the host's stiffness. Against measured lattices, for 17 dopants in Si, Ge, diamond, GaAs, GaSb and two oxides, the median error in the strain over the dopants' density was 0.25 Å³, or 9%, with every sign right, which passed our check. In those oxides, Nb's in SrTiO₃ was 1% too large, and Sn's in In₂O₃ 37% too small. It has no layered host."], "members": [{"member": "1% of the S sites (3.7×10²⁰ cm⁻³)", "note": "It lowers its site's symmetry to the point group m. Another site or form lies close, and the other methods might prefer it. In r²SCAN, TASK and LAK it has a moment. In TASK a band edge isn't well defined. In r²SCAN and LAK other states lie between the host's edges, so the cell's own gap is narrower. In TASK the undoped host has a valley further into the gap than the edge that is followed.", "r²SCAN+rVV10": -1.12}, {"member": "2.08% of the S sites (7.7×10²⁰ cm⁻³)", "note": "It lowers its site's symmetry to the point group m. Another site or form lies close, and the other methods might prefer it. In r²SCAN, TASK and LAK it has a moment. In r²SCAN, TASK and LAK other states lie between the host's edges, so the cell's own gap is narrower. In TASK the undoped host has a valley further into the gap than the edge that is followed.", "r²SCAN+rVV10": -1.14}, {"member": "6.25% of the S sites (2.3×10²¹ cm⁻³)", "note": "It lowers its site's symmetry to the point group m. Another site or form lies close, and the other methods might prefer it. In HSE06, r²SCAN, TASK and LAK it has a moment. In HSE06, r²SCAN, TASK and LAK other states lie between the host's edges, so the cell's own gap is narrower. In TASK the undoped host has a valley further into the gap than the edge that is followed.", "r²SCAN+rVV10": -1.21}]}, {"quantity": "the strain across c over the dopants' density, in Å³", "methods_and_checks": ["r²SCAN+rVV10 in VASP 6.6.1 (our patched build): the stress of an ordered supercell, relaxed at the undoped lattice, over the host's stiffness. Against measured lattices, for 17 dopants in Si, Ge, diamond, GaAs, GaSb and two oxides, the median error in the strain over the dopants' density was 0.25 Å³, or 9%, with every sign right, which passed our check. In those oxides, Nb's in SrTiO₃ was 1% too large, and Sn's in In₂O₃ 37% too small. It has no layered host."], "members": [{"member": "1% of the S sites (3.7×10²⁰ cm⁻³)", "note": "It lowers its site's symmetry to the point group m. Another site or form lies close, and the other methods might prefer it. In r²SCAN, TASK and LAK it has a moment. In TASK a band edge isn't well defined. In r²SCAN and LAK other states lie between the host's edges, so the cell's own gap is narrower. In TASK the undoped host has a valley further into the gap than the edge that is followed.", "r²SCAN+rVV10": -1.17}, {"member": "2.08% of the S sites (7.7×10²⁰ cm⁻³)", "note": "It lowers its site's symmetry to the point group m. Another site or form lies close, and the other methods might prefer it. In r²SCAN, TASK and LAK it has a moment. In r²SCAN, TASK and LAK other states lie between the host's edges, so the cell's own gap is narrower. In TASK the undoped host has a valley further into the gap than the edge that is followed.", "r²SCAN+rVV10": -1.13}, {"member": "6.25% of the S sites (2.3×10²¹ cm⁻³)", "note": "It lowers its site's symmetry to the point group m. Another site or form lies close, and the other methods might prefer it. In HSE06, r²SCAN, TASK and LAK it has a moment. In HSE06, r²SCAN, TASK and LAK other states lie between the host's edges, so the cell's own gap is narrower. In TASK the undoped host has a valley further into the gap than the edge that is followed.", "r²SCAN+rVV10": -1.03}]}, {"quantity": "the strain along c over the dopants' density, in Å³", "methods_and_checks": ["r²SCAN+rVV10 in VASP 6.6.1 (our patched build): the stress of an ordered supercell, relaxed at the undoped lattice, over the host's stiffness. Against measured lattices, for 17 dopants in Si, Ge, diamond, GaAs, GaSb and two oxides, the median error in the strain over the dopants' density was 0.25 Å³, or 9%, with every sign right, which passed our check. In those oxides, Nb's in SrTiO₃ was 1% too large, and Sn's in In₂O₃ 37% too small. It has no layered host."], "members": [{"member": "1% of the S sites (3.7×10²⁰ cm⁻³)", "note": "It lowers its site's symmetry to the point group m. Another site or form lies close, and the other methods might prefer it. In r²SCAN, TASK and LAK it has a moment. In TASK a band edge isn't well defined. In r²SCAN and LAK other states lie between the host's edges, so the cell's own gap is narrower. In TASK the undoped host has a valley further into the gap than the edge that is followed.", "r²SCAN+rVV10": -1.03}, {"member": "2.08% of the S sites (7.7×10²⁰ cm⁻³)", "note": "It lowers its site's symmetry to the point group m. Another site or form lies close, and the other methods might prefer it. In r²SCAN, TASK and LAK it has a moment. In r²SCAN, TASK and LAK other states lie between the host's edges, so the cell's own gap is narrower. In TASK the undoped host has a valley further into the gap than the edge that is followed.", "r²SCAN+rVV10": -1.17}, {"member": "6.25% of the S sites (2.3×10²¹ cm⁻³)", "note": "It lowers its site's symmetry to the point group m. Another site or form lies close, and the other methods might prefer it. In HSE06, r²SCAN, TASK and LAK it has a moment. In HSE06, r²SCAN, TASK and LAK other states lie between the host's edges, so the cell's own gap is narrower. In TASK the undoped host has a valley further into the gap than the edge that is followed.", "r²SCAN+rVV10": -1.58}]}]}